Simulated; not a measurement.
{"material": "amorphous HfO₂ on GaAs", "family": "amorphous insulators on silicon, germanium and other cubic channels", "design": {"channel": "GaAs", "host": "Hf", "guest": null, "share": 0.3, "nitrogen": 0}, "what": "one periodic stack of amorphous HfO₂ and GaAs(001), with two interfaces", "formula": "Ga48Hf42As40O96", "method": "A stack is periodic, with two abrupt interfaces on GaAs(001), and has no native oxide, interlayer, hydrogen or fixed charge. Both of the channel's faces end in Ga. The insulator has just enough extra anions to take the electrons of the faces' cut bonds. The insulator was melted and quenched between the faces by the learned potential PET-MAD, with every mass set to 25 u, under restraints that keep the channel whole, its back bonds free of anions, the anions apart and the film unpolarised. Then r²SCAN relaxed it for up to about eight steps at one k-point, with the channel's inner planes held, and lined up the two sides by the potentials at their atoms. The insulator's edges are medians over 6 cells of the glass alone, which PET-MAD quenched and r²SCAN relaxed. They are from PBE0 with 1/ε∞ of exact exchange, in one snapshot of PET-MAD's zero-point and 300 K vibrations. The channel's edges are HSE06's at r²SCAN's lattice, with the valence edge raised as spin–orbit coupling raises r²SCAN's. The code is our DFT code, but for the channel's lattice and spin–orbit shift and the glass's ε∞, which are VASP's.", "check_against_measurements": {"summary": "This method failed its check, against internal photoemission from one group on 12 channels and photoemission from seven groups on silicon. Between channels, a change in the insulator's conduction edge over the channel's valence edge was 0.68 eV off (root mean square), where 0.5 was allowed and predicting no change gives 0.70. A change of insulator was 0.69 eV off for electrons, against 0.64, and 0.87 for holes, against 0.92. Without silica, both were about twice as far off as predicting no change. Against internal photoemission, the conduction edges of insulators other than silica lay 0.5 eV too low on silicon, on average, and 0.5 eV too high on germanium. Barriers for holes were 0.7 eV too high on average, and Al₂O₃'s and HfO₂'s on silicon 0.9 to 2.3 eV too high. Nine of the alloy channels weren't compared, SiGe among them. The channel's gap, which the barrier for electrons subtracts, is unchecked, as are the density, the permittivity and the bonds.", "properties": {}}, "caveats": ["The potential feels no long-range field, and it sets where the ions near the interface end up, and so the interface's dipole. Melting eight pairs again in r²SCAN moved their mean barriers by up to 0.7 eV, and the standard errors leave that out.", "A stack has a gap if r²SCAN gives it over 0.3 eV at its one k-point. The others are averaged in, and the mean is unsound if they are the majority.", "By our own rule, a cell is partly crystallised if its cations' strongest Bragg peak is over half a perfect crystal's. Glassy ones have 0.15 to 0.4 of it, and some lie between.", "The hybrid's gaps of these glasses can miss those of real films by about 2 eV either way. Silica's is 9.9 eV against a measured 8.9 (Afanas'ev and Stesmans, 2000)."], "this_stack": {"electron_barrier_ev": 2.524, "hole_barrier_ev": 2.476, "r2scan_gap_at_one_k_point_ev": 1.709}, "mean_of_all_stacks": {"electron_barrier_ev": 2.2, "hole_barrier_ev": 2.8, "percent_with_a_gap": 100.0}, "partly_crystallised": false, "strongest_bragg_peak_of_the_cations": 0.181, "mean_atom_of_the_channel_faces": {"bonds_to_insulator_anions": 1.875, "bonds_to_insulator_cations": 0.125, "bonds_along_the_face": 0.0, "share_with_under_four_bonds": 0.125}, "largest_force_left_ev_angstrom": 0.107, "quench_ps": 13.8, "structure_from_learned_potential": {"lattice_angstrom": [[11.336, 0.0, 0.0], [0.0, 11.336, 0.0], [0.0, 0.0, 31.056]], "sites_fractional": [["Ga", 0.997, 0.0005, 0.4586], ["Ga", 0.261, 0.2903, 0.4607], ["Ga", 0.0274, 0.5321, 0.4399], ["Ga", 0.2387, 0.7144, 0.4603], ["Ga", 0.5195, 0.0205, 0.4543], ["Ga", 0.7445, 0.243, 0.4499], ["Ga", 0.4818, 0.4839, 0.4673], ["Ga", 0.7627, 0.787, 0.4596], ["As", 0.132, 0.3788, 0.4054], ["As", 0.3734, 0.1399, 0.4157], ["As", 0.1347, 0.8745, 0.4184], ["As", 0.3829, 0.6207, 0.4136], ["As", 0.6195, 0.3828, 0.4144], ["As", 0.8853, 0.1275, 0.4067], ["As", 0.6253, 0.8785, 0.4091], ["As", 0.8658, 0.6392, 0.4123], ["Ga", 0.0033, 0.2538, 0.3625], ["Ga", 0.256, 0.0059, 0.3686], ["Ga", 0.0034, 0.7563, 0.3665], ["Ga", 0.258, 0.5077, 0.3635], ["Ga", 0.5006, 0.2525, 0.3665], ["Ga", 0.7528, 0.0015, 0.3642], ["Ga", 0.4998, 0.7508, 0.3659], ["Ga", 0.7482, 0.5012, 0.3663], ["As", 0.125, 0.125, 0.3194], ["As", 0.375, 0.375, 0.3194], ["As", 0.125, 0.625, 0.3194], ["As", 0.375, 0.875, 0.3194], ["As", 0.625, 0.125, 0.3194], ["As", 0.875, 0.375, 0.3194], ["As", 0.625, 0.625, 0.3194], ["As", 0.875, 0.875, 0.3194], ["Ga", 0.0, 0.0, 0.2738], ["Ga", 0.25, 0.25, 0.2738], ["Ga", 0.0, 0.5, 0.2738], ["Ga", 0.25, 0.75, 0.2738], ["Ga", 0.5, 0.0, 0.2738], ["Ga", 0.75, 0.25, 0.2738], ["Ga", 0.5, 0.5, 0.2738], ["Ga", 0.75, 0.75, 0.2738], ["As", 0.125, 0.375, 0.2281], ["As", 0.375, 0.125, 0.2281], ["As", 0.125, 0.875, 0.2281], ["As", 0.375, 0.625, 0.2281], ["As", 0.625, 0.375, 0.2281], ["As", 0.875, 0.125, 0.2281], ["As", 0.625, 0.875, 0.2281], ["As", 0.875, 0.625, 0.2281], ["Ga", 0.0, 0.25, 0.1825], ["Ga", 0.25, 0.0, 0.1825], ["Ga", 0.0, 0.75, 0.1825], ["Ga", 0.25, 0.5, 0.1825], ["Ga", 0.5, 0.25, 0.1825], ["Ga", 0.75, 0.0, 0.1825], ["Ga", 0.5, 0.75, 0.1825], ["Ga", 0.75, 0.5, 0.1825], ["As", 0.125, 0.125, 0.1369], ["As", 0.375, 0.375, 0.1369], ["As", 0.125, 0.625, 0.1369], ["As", 0.375, 0.875, 0.1369], ["As", 0.625, 0.125, 0.1369], ["As", 0.875, 0.375, 0.1369], ["As", 0.625, 0.625, 0.1369], ["As", 0.875, 0.875, 0.1369], ["Ga", 0.0012, 0.9992, 0.0873], ["Ga", 0.2485, 0.2481, 0.0901], ["Ga", 0.9938, 0.5022, 0.0929], ["Ga", 0.2477, 0.7516, 0.0908], ["Ga", 0.4973, 0.0064, 0.0937], ["Ga", 0.7489, 0.2502, 0.0876], ["Ga", 0.503, 0.4979, 0.0897], ["Ga", 0.7503, 0.7504, 0.0911], ["As", 0.1145, 0.3769, 0.0472], ["As", 0.376, 0.1213, 0.0453], ["As", 0.1255, 0.869, 0.0408], ["As", 0.3758, 0.6256, 0.0471], ["As", 0.6226, 0.3751, 0.0383], ["As", 0.8687, 0.1211, 0.0374], ["As", 0.6275, 0.8889, 0.0497], ["As", 0.871, 0.6206, 0.0439], ["Ga", 0.9674, 0.2838, 0.0], ["Ga", 0.2808, 0.9712, 0.9988], ["Ga", 0.0172, 0.7189, 0.9981], ["Ga", 0.2324, 0.514, 0.0052], ["Ga", 0.4998, 0.2326, 0.9953], ["Ga", 0.7174, 0.0112, 0.9927], ["Ga", 0.4933, 0.7721, 0.0091], ["Ga", 0.7677, 0.4848, 0.9927], ["O", 0.0655, 0.9527, 0.8632], ["Hf", 0.9537, 0.7486, 0.631], ["O", 0.4499, 0.9728, 0.7259], ["O", 0.8766, 0.2635, 0.5886], ["O", 0.0757, 0.4324, 0.5559], ["O", 0.2872, 0.7131, 0.5188], ["Hf", 0.9449, 0.4957, 0.7147], ["Hf", 0.4051, 0.8359, 0.5427], ["O", 0.5313, 0.7462, 0.7584], ["O", 0.6073, 0.7112, 0.8828], ["O", 0.89, 0.3319, 0.7474], ["O", 0.0866, 0.6165, 0.7355], ["O", 0.1178, 0.7515, 0.6619], ["O", 0.1083, 0.2181, 0.5883], ["Hf", 0.8414, 0.4278, 0.8954], ["O", 0.8809, 0.3812, 0.9636], ["Hf", 0.4122, 0.5627, 0.6404], ["O", 0.207, 0.9191, 0.7921], ["O", 0.5028, 0.1721, 0.8561], ["O", 0.8877, 0.5508, 0.7755], ["O", 0.4075, 0.8189, 0.8446], ["Hf", 0.8731, 0.9712, 0.8972], ["Hf", 0.8433, 0.4306, 0.6193], ["O", 0.2562, 0.7437, 0.906], ["O", 0.7561, 0.1031, 0.8956], ["O", 0.5092, 0.9502, 0.9031], ["O", 0.2243, 0.194, 0.7269], ["O", 0.5978, 0.96, 0.8145], ["O", 0.5618, 0.8103, 0.5702], ["O", 0.2721, 0.4667, 0.6835], ["O", 0.9339, 0.8383, 0.6933], ["O", 0.382, 0.8564, 0.9754], ["O", 0.5402, 0.5939, 0.8179], ["O", 0.579, 0.7413, 0.9597], ["Hf", 0.341, 0.3975, 0.9122], ["O", 0.7435, 0.5032, 0.846], ["Hf", 0.0385, 0.2238, 0.7428], ["O", 0.6536, 0.1089, 0.4738], ["O", 0.9176, 0.3509, 0.8433], ["O", 0.6183, 0.1284, 0.9711], ["Hf", 0.8885, 0.0067, 0.7009], ["O", 0.5313, 0.5854, 0.5983], ["Hf", 0.1539, 0.5949, 0.5478], ["O", 0.7248, 0.1863, 0.6851], ["Hf", 0.5934, 0.7742, 0.8175], ["O", 0.2887, 0.4013, 0.9709], ["O", 0.2699, 0.0284, 0.6686], ["O", 0.79, 0.5343, 0.5739], ["Hf", 0.4521, 0.7943, 0.7034], ["O", 0.9039, 0.0939, 0.76], ["O", 0.279, 0.9966, 0.8759], ["O", 0.0831, 0.96, 0.6239], ["O", 0.3904, 0.3894, 0.7552], ["O", 0.4641, 0.275, 0.939], ["Hf", 0.6407, 0.3454, 0.6895], ["O", 0.865, 1.0, 0.8309], ["O", 0.8079, 0.0062, 0.6441], ["Hf", 0.5866, 0.0519, 0.6932], ["Hf", 0.9061, 0.6871, 0.8218], ["Hf", 0.4956, 0.5557, 0.7573], ["O", 0.7304, 0.7407, 0.512], ["O", 0.2693, 0.841, 0.7135], ["Hf", 0.6557, 0.6323, 0.554], ["O", 0.1356, 0.2514, 0.494], ["O", 0.2602, 0.2597, 0.642], ["Hf", 0.1309, 0.1174, 0.6423], ["Hf", 0.0255, 0.9919, 0.7997], ["O", 0.081, 0.1753, 0.8057], ["Hf", 0.781, 0.3926, 0.793], ["Hf", 0.0913, 0.7939, 0.726], ["Hf", 0.7977, 0.0634, 0.5105], ["O", 0.6394, 0.4331, 0.7509], ["O", 0.9191, 0.6016, 0.6585], ["O", 0.5822, 0.8721, 0.6678], ["Hf", 0.5745, 0.5173, 0.8751], ["O", 0.3687, 0.7405, 0.6456], ["Hf", 0.6098, 0.1919, 0.9066], ["O", 0.7323, 0.0371, 0.5667], ["Hf", 0.4402, 0.0097, 0.8467], ["Hf", 0.3664, 0.283, 0.8148], ["Hf", 0.2791, 0.0202, 0.7407], ["Hf", 0.7522, 0.7359, 0.9288], ["Hf", 0.01, 0.2492, 0.5358], ["O", 0.5661, 0.5562, 0.5078], ["O", 0.7541, 0.7466, 0.8017], ["O", 0.3595, 0.3942, 0.4858], ["O", 0.7206, 0.9953, 0.7328], ["Hf", 0.4473, 0.7904, 0.9149], ["O", 0.3314, 0.6207, 0.7623], ["O", 0.7693, 0.9069, 0.9503], ["O", 0.9812, 0.074, 0.5143], ["O", 0.2307, 0.079, 0.9612], ["O", 0.7907, 0.7816, 0.6069], ["O", 0.6715, 0.3557, 0.9002], ["O", 0.4374, 0.5502, 0.9145], ["Hf", 0.2376, 0.869, 0.6407], ["O", 0.0499, 0.6961, 0.5779], ["O", 0.4552, 0.3983, 0.8518], ["O", 0.1172, 0.6066, 0.4806], ["O", 0.9489, 0.7221, 0.9448], ["O", 0.2597, 0.5316, 0.5966], ["O", 0.1698, 0.4712, 0.8907], ["O", 0.4419, 0.9414, 0.4965], ["O", 0.2098, 0.3883, 0.8027], ["O", 0.0853, 0.3885, 0.7265], ["O", 0.0874, 0.7133, 0.8485], ["O", 0.1311, 0.612, 0.9748], ["Hf", 0.221, 0.4959, 0.748], ["O", 0.8337, 0.2425, 0.5014], ["O", 0.7415, 0.555, 0.938], ["Hf", 0.158, 0.3878, 0.6156], ["O", 0.8523, 0.9231, 0.4739], ["O", 0.0123, 0.4048, 0.6463], ["Hf", 0.7377, 0.0644, 0.7941], ["O", 0.0828, 0.9896, 0.7322], ["O", 0.362, 0.1104, 0.7935], ["O", 0.7899, 0.4433, 0.683], ["O", 0.9433, 0.5673, 0.8802], ["O", 0.9847, 0.8158, 0.7825], ["O", 0.4844, 0.401, 0.6642], ["Hf", 0.0988, 0.6305, 0.9075], ["Hf", 0.7451, 0.1658, 0.6184], ["Hf", 0.0986, 0.3254, 0.8512], ["O", 0.9943, 0.0206, 0.9377], ["O", 0.8365, 0.7972, 0.8773], ["O", 0.0586, 0.2369, 0.9039], ["O", 0.686, 0.3343, 0.624], ["O", 0.3053, 0.9111, 0.5831], ["O", 0.7099, 0.2315, 0.8014], ["Hf", 0.1387, 0.0817, 0.9097], ["O", 0.9952, 0.1536, 0.682], ["O", 0.5881, 0.0733, 0.6282], ["Hf", 0.6678, 0.9014, 0.6107], ["Hf", 0.3557, 0.3015, 0.6943], ["Hf", 0.2179, 0.8389, 0.8515], ["O", 0.5046, 0.2078, 0.7073], ["O", 0.2688, 0.2607, 0.8693], ["O", 0.5003, 0.616, 0.6952]]}, "structure_after_r2scan": {"lattice_angstrom": [[11.336, 0.0, 0.0], [0.0, 11.336, 0.0], [0.0, 0.0, 31.056]], "sites_fractional": [["Ga", 0.9933, 0.9959, 0.4587], ["Ga", 0.2623, 0.2864, 0.4611], ["Ga", 0.0235, 0.5255, 0.4409], ["Ga", 0.233, 0.7072, 0.4613], ["Ga", 0.5188, 0.0168, 0.4555], ["Ga", 0.7437, 0.2381, 0.451], ["Ga", 0.4808, 0.4837, 0.4682], ["Ga", 0.7649, 0.7793, 0.4606], ["As", 0.1314, 0.3753, 0.406], ["As", 0.3746, 0.1367, 0.4162], ["As", 0.1329, 0.8711, 0.4191], ["As", 0.3802, 0.619, 0.4139], ["As", 0.6203, 0.3808, 0.4155], ["As", 0.8839, 0.125, 0.4067], ["As", 0.6247, 0.8741, 0.4106], ["As", 0.867, 0.6366, 0.4114], ["Ga", 0.0021, 0.2523, 0.3627], ["Ga", 0.2552, 0.004, 0.369], ["Ga", 0.004, 0.7554, 0.3664], ["Ga", 0.2563, 0.5063, 0.3639], ["Ga", 0.5007, 0.2518, 0.3671], ["Ga", 0.7504, 0.9984, 0.3649], ["Ga", 0.4983, 0.7495, 0.3664], ["Ga", 0.7473, 0.4992, 0.3665], ["As", 0.125, 0.125, 0.3194], ["As", 0.375, 0.375, 0.3194], ["As", 0.125, 0.625, 0.3194], ["As", 0.375, 0.875, 0.3194], ["As", 0.625, 0.125, 0.3194], ["As", 0.875, 0.375, 0.3194], ["As", 0.625, 0.625, 0.3194], ["As", 0.875, 0.875, 0.3194], ["Ga", 0.0, 0.0, 0.2738], ["Ga", 0.25, 0.25, 0.2738], ["Ga", 0.0, 0.5, 0.2738], ["Ga", 0.25, 0.75, 0.2738], ["Ga", 0.5, 0.0, 0.2738], ["Ga", 0.75, 0.25, 0.2738], ["Ga", 0.5, 0.5, 0.2738], ["Ga", 0.75, 0.75, 0.2738], ["As", 0.125, 0.375, 0.2281], ["As", 0.375, 0.125, 0.2281], ["As", 0.125, 0.875, 0.2281], ["As", 0.375, 0.625, 0.2281], ["As", 0.625, 0.375, 0.2281], ["As", 0.875, 0.125, 0.2281], ["As", 0.625, 0.875, 0.2281], ["As", 0.875, 0.625, 0.2281], ["Ga", 0.0, 0.25, 0.1825], ["Ga", 0.25, 0.0, 0.1825], ["Ga", 0.0, 0.75, 0.1825], ["Ga", 0.25, 0.5, 0.1825], ["Ga", 0.5, 0.25, 0.1825], ["Ga", 0.75, 0.0, 0.1825], ["Ga", 0.5, 0.75, 0.1825], ["Ga", 0.75, 0.5, 0.1825], ["As", 0.125, 0.125, 0.1369], ["As", 0.375, 0.375, 0.1369], ["As", 0.125, 0.625, 0.1369], ["As", 0.375, 0.875, 0.1369], ["As", 0.625, 0.125, 0.1369], ["As", 0.875, 0.375, 0.1369], ["As", 0.625, 0.625, 0.1369], ["As", 0.875, 0.875, 0.1369], ["Ga", 0.0017, 0.9983, 0.0872], ["Ga", 0.2493, 0.2462, 0.0899], ["Ga", 0.9957, 0.4992, 0.0921], ["Ga", 0.2484, 0.7507, 0.0911], ["Ga", 0.4986, 0.005, 0.0934], ["Ga", 0.75, 0.2489, 0.0874], ["Ga", 0.504, 0.4964, 0.09], ["Ga", 0.7515, 0.7488, 0.0912], ["As", 0.1153, 0.3712, 0.0464], ["As", 0.3751, 0.1174, 0.0451], ["As", 0.1258, 0.8667, 0.0411], ["As", 0.3763, 0.6238, 0.048], ["As", 0.622, 0.3717, 0.0387], ["As", 0.8692, 0.1176, 0.0375], ["As", 0.6287, 0.8857, 0.0498], ["As", 0.8703, 0.6176, 0.044], ["Ga", 0.9719, 0.2742, 0.998], ["Ga", 0.2819, 0.9653, 0.9984], ["Ga", 0.0183, 0.7145, 0.999], ["Ga", 0.2343, 0.5109, 0.0064], ["Ga", 0.4995, 0.2288, 0.9957], ["Ga", 0.7181, 0.0066, 0.9928], ["Ga", 0.4946, 0.7681, 0.0095], ["Ga", 0.7692, 0.4787, 0.9936], ["O", 0.0641, 0.9491, 0.8653], ["Hf", 0.9477, 0.7381, 0.6333], ["O", 0.4469, 0.9535, 0.729], ["O", 0.8763, 0.2426, 0.5888], ["O", 0.0741, 0.4217, 0.5559], ["O", 0.2836, 0.7039, 0.5193], ["Hf", 0.9459, 0.485, 0.716], ["Hf", 0.407, 0.8225, 0.5414], ["O", 0.5429, 0.7299, 0.7579], ["O", 0.6082, 0.7002, 0.8827], ["O", 0.8928, 0.3204, 0.7488], ["O", 0.0897, 0.6086, 0.7381], ["O", 0.1132, 0.7448, 0.663], ["O", 0.1094, 0.2091, 0.5886], ["Hf", 0.8422, 0.4195, 0.897], ["O", 0.8805, 0.3744, 0.9649], ["Hf", 0.4174, 0.5489, 0.6413], ["O", 0.2062, 0.91, 0.7943], ["O", 0.5022, 0.1613, 0.858], ["O", 0.8877, 0.5406, 0.7765], ["O", 0.4042, 0.8075, 0.8452], ["Hf", 0.8746, 0.9645, 0.8989], ["Hf", 0.8426, 0.4067, 0.6189], ["O", 0.2542, 0.7362, 0.9078], ["O", 0.7555, 0.0949, 0.898], ["O", 0.5074, 0.9339, 0.9042], ["O", 0.2269, 0.1848, 0.7283], ["O", 0.5975, 0.9485, 0.8163], ["O", 0.5642, 0.7958, 0.5682], ["O", 0.2738, 0.452, 0.6834], ["O", 0.9323, 0.8361, 0.6943], ["O", 0.3805, 0.8473, 0.9761], ["O", 0.5366, 0.5807, 0.817], ["O", 0.5792, 0.7307, 0.9607], ["Hf", 0.3405, 0.3949, 0.9127], ["O", 0.7433, 0.4934, 0.8468], ["Hf", 0.041, 0.2133, 0.7436], ["O", 0.6525, 0.1058, 0.475], ["O", 0.9173, 0.3426, 0.8443], ["O", 0.6179, 0.1239, 0.9723], ["Hf", 0.8812, 0.0026, 0.7015], ["O", 0.5331, 0.5726, 0.5984], ["Hf", 0.1515, 0.5851, 0.5491], ["O", 0.7315, 0.1634, 0.6858], ["Hf", 0.592, 0.7632, 0.8176], ["O", 0.2988, 0.4022, 0.9724], ["O", 0.2701, 0.0173, 0.6699], ["O", 0.7889, 0.5147, 0.5754], ["Hf", 0.4415, 0.7722, 0.7074], ["O", 0.9012, 0.0844, 0.7614], ["O", 0.2785, 0.9912, 0.8775], ["O", 0.0888, 0.9516, 0.6225], ["O", 0.3931, 0.38, 0.7563], ["O", 0.4647, 0.2705, 0.9396], ["Hf", 0.6463, 0.3244, 0.6903], ["O", 0.8633, 0.9924, 0.8327], ["O", 0.8055, 0.9835, 0.6436], ["Hf", 0.5813, 0.0296, 0.6949], ["Hf", 0.9059, 0.679, 0.8228], ["Hf", 0.5067, 0.5408, 0.7547], ["O", 0.7476, 0.7209, 0.5123], ["O", 0.262, 0.8322, 0.7152], ["Hf", 0.6616, 0.6243, 0.5557], ["O", 0.1384, 0.242, 0.494], ["O", 0.2614, 0.2484, 0.643], ["Hf", 0.133, 0.1073, 0.6426], ["Hf", 0.0234, 0.9847, 0.8013], ["O", 0.0801, 0.1704, 0.8071], ["Hf", 0.7851, 0.3808, 0.7945], ["Hf", 0.0863, 0.7861, 0.7269], ["Hf", 0.7966, 0.0577, 0.5117], ["O", 0.6452, 0.4181, 0.7507], ["O", 0.9184, 0.5989, 0.665], ["O", 0.572, 0.8555, 0.6685], ["Hf", 0.5743, 0.5087, 0.8742], ["O", 0.3616, 0.7207, 0.6495], ["Hf", 0.6104, 0.1868, 0.9078], ["O", 0.7283, 0.0199, 0.5666], ["Hf", 0.4415, 0.9988, 0.849], ["Hf", 0.3654, 0.2732, 0.8161], ["Hf", 0.278, 0.0096, 0.7427], ["Hf", 0.7508, 0.7288, 0.9292], ["Hf", 0.0128, 0.2411, 0.5357], ["O", 0.5615, 0.5606, 0.5087], ["O", 0.754, 0.7377, 0.8035], ["O", 0.3593, 0.3921, 0.4857], ["O", 0.7164, 0.9813, 0.7347], ["Hf", 0.4444, 0.7727, 0.9154], ["O", 0.3421, 0.6176, 0.7504], ["O", 0.7714, 0.8985, 0.9518], ["O", 0.9808, 0.0657, 0.5147], ["O", 0.2302, 0.0746, 0.9614], ["O", 0.7804, 0.7577, 0.6078], ["O", 0.6731, 0.349, 0.9015], ["O", 0.436, 0.5499, 0.9132], ["Hf", 0.2375, 0.8576, 0.6418], ["O", 0.047, 0.6817, 0.581], ["O", 0.455, 0.3866, 0.8541], ["O", 0.1122, 0.6009, 0.4815], ["O", 0.9517, 0.7171, 0.9453], ["O", 0.2607, 0.5195, 0.5962], ["O", 0.1721, 0.4669, 0.8922], ["O", 0.4413, 0.9345, 0.4971], ["O", 0.213, 0.3868, 0.8043], ["O", 0.0891, 0.3793, 0.7275], ["O", 0.0852, 0.7092, 0.8505], ["O", 0.1312, 0.6069, 0.9764], ["Hf", 0.2246, 0.4893, 0.7474], ["O", 0.835, 0.2375, 0.502], ["O", 0.7459, 0.5491, 0.9391], ["Hf", 0.1601, 0.3775, 0.6161], ["O", 0.8482, 0.9194, 0.4739], ["O", 0.013, 0.3992, 0.646], ["Hf", 0.7368, 0.0535, 0.7954], ["O", 0.0836, 0.9852, 0.7353], ["O", 0.3612, 0.1012, 0.7952], ["O", 0.7946, 0.4235, 0.6825], ["O", 0.9444, 0.558, 0.8808], ["O", 0.9823, 0.809, 0.784], ["O", 0.4896, 0.3871, 0.6667], ["Hf", 0.0964, 0.6257, 0.909], ["Hf", 0.7431, 0.1436, 0.6185], ["Hf", 0.0988, 0.3243, 0.8523], ["O", 0.994, 0.0244, 0.9385], ["O", 0.8375, 0.7892, 0.8784], ["O", 0.0591, 0.2416, 0.9068], ["O", 0.6848, 0.3118, 0.6251], ["O", 0.3147, 0.8925, 0.585], ["O", 0.7101, 0.2207, 0.8031], ["Hf", 0.1395, 0.0828, 0.9098], ["O", 0.9962, 0.142, 0.6824], ["O", 0.5863, 0.0562, 0.6297], ["Hf", 0.6616, 0.8828, 0.6124], ["Hf", 0.3587, 0.2883, 0.6953], ["Hf", 0.2158, 0.8344, 0.8536], ["O", 0.5067, 0.1905, 0.7079], ["O", 0.2657, 0.2527, 0.8704], ["O", 0.5145, 0.6037, 0.6934]]}, "definitions": "The barrier for holes is the channel's valence edge less the insulator's, and that for electrons is the insulator's conduction edge less the channel's. By our own rule, the glass's valence edge passes over one filled level for every 20 anions, which in oxides usually puts it 0.2 to 0.7 eV under the highest, and with nitrogen can put it further. Its conduction edge passes over up to as many empty levels that are spread over fewer than ten atoms.", "run_times": ["r²SCAN and HSE06 on the channel's crystal in our DFT code (8 atoms): 46 s on 16 vCPUs (Intel Xeon).", "melt, quench and vibrations of the glass with PET-MAD, 6 runs (99 atoms): 858 to 1,550 s each on 4 vCPUs (AMD EPYC, Intel Xeon).", "r²SCAN relaxation of the glass in our DFT code, 6 runs (99 atoms): 121 to 575 s each on 16 vCPUs (AMD EPYC, Intel Xeon).", "levels of the glass in our DFT code, once with HSE06 and twice with dielectric-dependent PBE0, 6 runs (99 atoms): 457 to 883 s each on 16 vCPUs (AMD EPYC, Intel Xeon).", "melt and quench of the insulator on the channel with PET-MAD, 10 runs (226 atoms): 659 to 2,168 s each on 16 vCPUs (AMD EPYC, Intel Xeon).", "r²SCAN relaxation of the stack in our DFT code, 10 runs (226 atoms): 254 to 766 s each on 16 vCPUs (AMD EPYC, Intel Xeon)."]}